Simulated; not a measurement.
{"formula": "BaGe2S5", "space_group": "Fd-3m", "property": "band gap", "method": {"name": "HSE06, without phonons or spin–orbit coupling, but for the values that name the coupling", "program": "dft", "known_error": "In our tests on 150 semiconductors to which it gave 1 to 4 eV, HSE06 missed the measured gap by 0.3 eV on average, and was up to about 1 eV too narrow in ionic ones."}, "structure": {"origin_choice": 2, "cell": {"a": 14.936}, "sites": [["Ba", "16c", 0, 0, 0], ["Ge", "32e", 0.2913, 0.2913, 0.2913], ["S", "32e", 0.2083, 0.2083, 0.2083], ["S", "48f", 0.4501, 0.125, 0.125]], "relaxed_in": "r²SCAN+rVV10", "starting_structure": "a measured one from the Crystallography Open Database"}, "values": {"band_gap_eV": 3.36, "gap_type": "direct", "valence_top_at": "L", "conduction_bottom_at": "L", "least_direct_gap_eV": 3.36, "band_gap_with_spin_orbit_eV": 3.36}, "ground_state": {"method": "r²SCAN+rVV10", "program": "dft", "energy_above_hull_meV_per_atom": 0, "band_gap_eV": 2.62, "magnetic_order": "none"}, "notes_on_the_results": {"notes": ["Spin–orbit coupling doesn't change the gap in r²SCAN on this structure, and so is taken not to change HSE06's."]}, "run_times": {"this_property": ["HSE06 single point with band energies (32 atoms, 16 k-points, bands at 1 k-point): 34 s on 32 vCPUs (AMD EPYC).", "r²SCAN single point, 2 runs (32 atoms): 14 s (16 k-points) and 20 s (4×4×4 k-mesh) on 4 vCPUs (AMD EPYC).", "r²SCAN single point with band energies (32 atoms, 16 k-points, bands at 8 k-points): 11 s on 16 vCPUs (AMD EPYC).", "r²SCAN single point with band energies (32 atoms, 16 k-points, bands at 4 k-points): 21 s on 4 vCPUs (AMD EPYC).", "r²SCAN+SOC single point with band energies (32 atoms, 16 k-points, with a search for the band edges over many further k-points): 29 s on 16 vCPUs (AMD EPYC).", "Together these used 32 vCPU-minutes.", "Of these, the runs added for a study of the band edges with spin–orbit coupling (methods run: r²SCAN, r²SCAN+SOC) used 14 vCPU-minutes.", "A calculation may also rest on runs that weren't added for it."]}}